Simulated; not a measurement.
{"formula": "C8H13BaCoNO10", "space_group": "P-1", "property": "orbital make-up of the electronic states", "method": {"name": "r²SCAN+U+rVV10 (U = 2.3 eV on Co), with Löwdin's projections of the states", "program": "our DFT code", "known_error": "In our tests on eleven compounds of Cr to Ni, VASP's U, which acts on other orbitals than our DFT code's, gave the d states 1 to 9 points more of the valence edge, in one made the lowest empty state another band's, and moved the d states' centre up by up to 0.4 eV and the anion's p down by up to 0.6 in the five where those were compared, while another choice of orbitals often changes a share by 10 to 60% of itself."}, "notes": ["Our DFT code projects the states on free atoms' orbitals, made orthogonal by Löwdin's method, and our own script averages over energy, so counts and shares are approximate.", "A shell's centre is the mean energy of the middle 80% of its filled states, over all its element's atoms, and its marks are the means around their 10% and 90% points. Its count includes its share of the bonds, so a formally empty shell has one too.", "What a shell has below the lowest energy that is counted, as in the 2s bands of N, O and F, is left out, so its count can be short.", "Energies are from the valence-band top, and states are counted down to −12 eV, or −17 for Ba 5p. A shell may have gaps between its marks, so its centre is a mean and needn't be a level. Weight in a distant band can pull a mark far out, and the centre too.", "The U lowers the filled states of the shell that it acts on and raises the empty ones, so these figures depend on its size.", "The shares of the highest filled and the lowest empty state are means over any states that are degenerate with them. Those within 0.3 eV can differ, since a flatter band nearby can outweigh that state.", "The rest of the states lies in shells that aren't named, such as most elements' outer s, or in no orbital, as between the atoms. Most metals' empty p shells aren't projected on, so their neighbours' counts and shares take in part of that weight.", "The empty d shell of Ba is projected on for the shares, and not for the counts.", "The d shell of Ba is wide enough to take in part of the neighbours' states, so its weight in the filled states can be too high.", "These states are calculated without spin–orbit coupling, which would split Ba 5p.", "The remaining notes are on the crystal's structure and ground state.", "In our tests on oxides, the gap in r²SCAN with a U missed measured ones by 0.5 eV on average, and was about as often too wide as too narrow.", "r²SCAN+U+rVV10 can choose the wrong magnetic order, or give one to a crystal that really has none."], "caution": "The crystal's structure or ground state is in some doubt; see the notes after the results.", "structure": {"cell": {"a": 9.278, "b": 9.501, "c": 9.546, "alpha": 61.59, "beta": 62.6, "gamma": 63.8}, "sites": [["Ba", "2i", 0.25, 0.1417, 0.0178], ["Co", "2i", 0.1844, 0.9244, 0.708], ["C", "2i", 0.0396, 0.7748, 0.3162], ["C", "2i", 0.1987, 0.6346, 0.2957], ["C", "2i", 0.2012, 0.5864, 0.9254], ["C", "2i", 0.3556, 0.5699, 0.7723], ["C", "2i", 0.3971, 0.8616, 0.3987], ["C", "2i", 0.4262, 0.8476, 0.8555], ["C", "2i", 0.4886, 0.2611, 0.4934], ["C", "2i", 0.4841, 0.2864, 0.2248], ["O", "2i", 0.0531, 0.9236, 0.2352], ["O", "2i", 0.0123, 0.1875, 0.3292], ["O", "2i", 0.1137, 0.733, 0.9275], ["O", "2i", 0.1008, 0.2524, 0.5914], ["O", "2i", 0.1304, 0.4321, 0.7366], ["O", "2i", 0.1653, 0.4568, 0.0387], ["O", "2i", 0.2678, 0.9668, 0.4595], ["O", "2i", 0.3044, 0.9688, 0.8098], ["O", "2i", 0.4386, 0.8591, 0.2561], ["O", "2i", 0.48, 0.8352, 0.9599], ["N", "2i", 0.422, 0.7146, 0.6857], ["H", "2i", 0.018, 0.4654, 0.8162], ["H", "2i", -0.0193, 0.294, 0.3408], ["H", "2i", 0.1148, 0.3842, 0.6755], ["H", "2i", 0.0922, 0.1089, 0.3922], ["H", "2i", 0.1743, 0.5141, 0.3763], ["H", "2i", 0.2511, 0.644, 0.1642], ["H", "2i", 0.2912, 0.6515, 0.3225], ["H", "2i", 0.3116, 0.5622, 0.6884], ["H", "2i", 0.3611, 0.2653, 0.3104], ["H", "2i", 0.3866, 0.2066, 0.5381], ["H", "2i", 0.4294, 0.3786, 0.5185], ["H", "2i", 0.451, 0.4517, 0.809], ["H", "2i", 0.457, 0.4073, 0.1272]], "relaxed_in": "r²SCAN+U+rVV10 (U = 2.3 eV on Co)", "starting_structure": "a measured one from the Crystallography Open Database"}, "values": {"filled_shells": {"Ba 5p": {"electrons_per_atom": 6.0, "centre_eV": -11.07, "lower_mark_eV": -11.3, "upper_mark_eV": -9.5}, "Co 3d": {"electrons_per_atom": 7.2, "centre_eV": -2.34, "lower_mark_eV": -5.1, "upper_mark_eV": -0.5}, "C 2p": {"electrons_per_atom": 2.4, "centre_eV": -5.96, "lower_mark_eV": -8.9, "upper_mark_eV": -2.9}, "O 2p": {"electrons_per_atom": 4.8, "centre_eV": -3.9, "lower_mark_eV": -7.9, "upper_mark_eV": -1.3}, "N 2p": {"electrons_per_atom": 3.4, "centre_eV": -4.92, "lower_mark_eV": -8.7, "upper_mark_eV": -0.8}, "H 1s": {"electrons_per_atom": 0.6, "centre_eV": -6.0, "lower_mark_eV": -9.0, "upper_mark_eV": -3.2}}, "shares_within_0.3_eV_of_the_valence_band_top_percent": {"O 2p": 35, "N 2p": 26, "Co 3d": 22, "C 2p": 5, "H 1s": 5, "Ba 5d": 1, "the rest": 6}, "shares_within_0.3_eV_of_the_conduction_band_bottom_percent": {"Co 3d": 72, "C 2p": 12, "O 2p": 9, "H 1s": 2, "Ba 5d": 1, "the rest": 4}, "shares_of_the_highest_filled_state_percent": {"O 2p": 37, "N 2p": 26, "Co 3d": 19, "C 2p": 7, "H 1s": 4, "the rest": 6}, "shares_of_the_lowest_empty_state_percent": {"Co 3d": 60, "C 2p": 18, "O 2p": 12, "H 1s": 4, "Ba 5d": 1, "the rest": 5}, "other_spins_edge_below_the_valence_band_top_eV": 0.46, "other_spins_edge_above_the_conduction_band_bottom_eV": 0.47, "top_and_bottom_have_opposite_spins": true}, "ground_state": {"method": "r²SCAN+U+rVV10", "program": "our DFT code", "energy_above_hull_meV_per_atom": 107, "magnetic_order": "ferromagnetic", "kind_of_order_is_decided_in_this_method": false}, "notes_on_the_results": {"notes": ["The highest energy at which Ba 5p holds most of the states is −10.90 eV, and the next band begins 1.55 eV above that.", "The remaining notes are on the crystal's structure and ground state.", "The crystal's relaxation moved far from the starting structure.", "Its volume ends 8% smaller than in the measured structure from which it began.", "The lowest calculated mixture of competing phases rests on the fitted energy of Co, with which that metal's compounds are usually off by 0.1 eV for each of its atoms, and seldom by over 0.3. Alloys and other metal-rich compounds of Co are left out in r²SCAN+U+rVV10, and one of them might lower the mixture.", "The magnetic order is undecided, since the lowest states are too close to rank with confidence.", "The gap depends on the order: in r²SCAN+U+rVV10 and on the same k-points, another state, with opposed spins and no net moment, has a gap that is 0.16 eV wider.", "The electrons with a U may settle in several states, and this is the lowest that a search found in this cell."]}, "run_times": {"this_property": ["Our DFT code, r²SCAN+U+rVV10 single point with density of states, 2 runs (68 atoms, 48 k-points, 7×7×7 k-mesh for the density of states, spin-polarised): 7.2 to 13 min each on 16 vCPUs.", "Of these, the runs added for the analysis of the shells (methods run: r²SCAN+U+rVV10) used 3.4 vCPU-hours.", "Of these, the runs added for the analysis of the band edges (methods run: r²SCAN+U+rVV10) used 1.9 vCPU-hours.", "A calculation may also rest on runs that weren't added for it."]}}